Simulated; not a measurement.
{"formula": "Mg2SiO4", "space_group": "Fd-3m", "property": "dielectric response", "method": {"name": "r²SCAN perturbation theory, at 0 K", "program": "dft", "known_error": "In our tests against measurements, in r²SCAN, electronic permittivities of main-group and closed-shell compounds were typically 4% too high (65 crystals), and static ones under 20 were 4% off (85, mostly measured at room temperature)."}, "notes": ["The indices and the reflectance, at normal incidence, hold well below the gap and above the vibrations, and the polarisability is by Clausius and Mossotti's relation.", "Tensors have x along a and y in the plane of a and b, and a Born tensor is that of the atom at its site's listed position, with a row for each direction of the field.", "The listed frequencies are harmonic, at Γ and transverse, with each degenerate set given once. Stability away from Γ wasn't calculated.", "The remaining notes are on the crystal's structure and ground state.", "A real form can lie above another if it is made at high pressure or temperature. DFT can also misrank two forms, as r²SCAN puts rutile above anatase, and hcp Co above bcc.", "The gap in r²SCAN is typically 20 to 30% too narrow, by our tests."], "values": {"static_permittivity": 7.54, "electronic_permittivity": 2.9, "ionic_permittivity": 4.64, "refractive_index": 1.7, "principal_refractive_indices": [1.703, 1.703, 1.703], "birefringence": 0.0, "reflectance_below_the_gap": 0.068, "electronic_polarisability_Å3_per_formula_unit": 6.06, "static_permittivity_tensor": [[7.54, 0, 0], [0, 7.54, 0], [0, 0, 7.54]], "electronic_permittivity_tensor": [[2.9, 0, 0], [0, 2.9, 0], [0, 0, 2.9]], "born_charges_e": [{"site": "Mg", "mean": 2.09, "tensor": [[2.09, -0.14, -0.14], [-0.14, 2.09, -0.14], [-0.14, -0.14, 2.09]]}, {"site": "Si", "mean": 3.23}, {"site": "O", "mean": -1.85, "tensor": [[-1.85, -0.3, -0.3], [-0.3, -1.85, -0.3], [-0.3, -0.3, -1.85]]}], "infrared_active_frequencies_cm-1": [351, 410, 544, 814], "permittivity_that_each_adds": [0.07, 3.64, 0.01, 0.92], "other_optical_frequencies_cm-1": [209, 308, 349, 350, 377, 441, 553, 576, 601, 804, 814, 833], "highest_polar_longitudinal_frequency_cm-1": 976}, "measured": ["Measured: highest zone-centre phonon 834 cm⁻¹ (Raman).", "Measured: highest zone-centre phonon 837 cm⁻¹ (spinel, powder, micro-Raman).", "Measured on Mg2SiO4 (forsterite): refractive index 1.65 (approximate mean index).", "Measured on Mg2SiO4 (olivine): refractive index 1.65 (at 589 nm, mean index).", "Measured on Mg2SiO4 (forsterite): refractive index 1.67 (at 589 nm, single value for birefringent crystal).", "Measured on Mg2SiO4 (forsterite, Pnma): size of the birefringence 0.035 (at 589 nm, gamma minus alpha).", "Measured on Mg2SiO4 (forsterite, orthorhombic, Pnma): static permittivity 6.2.", "Measured on Mg2SiO4 (forsterite, Pnma): static permittivity 6.22 (298 K, at 1 MHz).", "Measured on Mg2SiO4 (forsterite, Pnma): static permittivity 6.3 (at 1 MHz)."], "structure": {"origin_choice": 2, "cell": {"a": 8.061}, "sites": [["Mg", "16c", 0, 0, 0], ["Si", "8b", 0.375, 0.375, 0.375], ["O", "32e", 0.2558, 0.2558, 0.2558]], "relaxed_in": "r²SCAN", "starting_structure": "a calculated one from the Materials Project"}, "ground_state": {"method": "r²SCAN", "program": "dft", "energy_above_hull_meV_per_atom": 55, "magnetic_order": "none"}, "notes_on_the_results": {"notes": ["Of the 4.64 that the ions add to the mean permittivity, 3.64 comes from the vibration at 410 cm⁻¹ (kinetic energy 52% Mg and 48% O) and 0.92 from that at 814 cm⁻¹ (52% O and 47% Si). The polar vibrations' mean frequency, weighted by what each adds and taken over inverse squares, is 445 cm⁻¹.", "The lowest optical vibration's kinetic energy is 85% Mg and 15% O, and the highest one's 100% O.", "The structure's symmetry forbids piezoelectricity.", "The remaining notes are on the crystal's structure and ground state.", "The crystal lies 55 meV per atom above another structure of this formula, a measured one (COD 9014297) in space group Pnma."]}, "run_times": {"this_property": ["r²SCAN DFPT Γ-point phonons, permittivity and Born charges with their ground state (14 atoms, 4×4×4 k-mesh, 4×4×4 k-mesh for the field's response in a reduced basis): 4.7 min on 4 vCPUs (AMD EPYC)."]}}